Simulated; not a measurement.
{"formula": "La4Co3Cu", "space_group": "Pmm2", "property": "electric field gradients and quadrupole couplings", "method": {"name": "r²SCAN", "program": "dft", "known_error": "In our tests on 74 crystals, none a known magnet or with a U, 83 quadrupole couplings lay typically 10% from the measured ones, but small ones can be far off, and in four salts with nearly degenerate d orbitals Fe's Mössbauer splittings were mostly 1.6 to 3 times too large."}, "notes": ["The gradients are for atoms at rest. Vzz is the tensor's principal value of largest size. A coupling is the size of eQVzz/h, for the isotope's tabulated quadrupole moment Q (Stone, IAEA, INDC(NDS)-0833, 2021). A site's number counts its element's sites in the structure's order.", "The gradients are those of the magnetic state, whose order, uneven filling of the orbitals or slight distortion can give a site a gradient or an asymmetry that the structure's symmetry forbids. Where it makes a site's atoms differ, the largest is given. An NQR line leaves out the hyperfine field of that order, which would split it.", "The remaining notes are on the crystal's structure and ground state.", "r²SCAN puts the magnetic metals Cr, Fe and Co too low in energy beside many of their compounds, so one that has been made can seem unstable, most of all where that element is among its competing phases.", "r²SCAN can give a metal moments that are too large, or that the real one lacks, and can choose the wrong order."], "values": {"sites": {"La1": {"Vzz_1e21_V_per_m2": 3.3, "asymmetry": 0.27, "isotope": "139La", "quadrupole_coupling_size_MHz": 16.4, "highest_NQR_line_MHz": 3.5}, "La2": {"Vzz_1e21_V_per_m2": -4.72, "asymmetry": 0.55, "isotope": "139La", "quadrupole_coupling_size_MHz": 23.5, "highest_NQR_line_MHz": 4.88}, "La3": {"Vzz_1e21_V_per_m2": 12.3, "asymmetry": 0.16, "isotope": "139La", "quadrupole_coupling_size_MHz": 61.3, "highest_NQR_line_MHz": 13.1}, "La4": {"Vzz_1e21_V_per_m2": 2.05, "asymmetry": 0.53, "isotope": "139La", "quadrupole_coupling_size_MHz": 10.2, "highest_NQR_line_MHz": 2.13}, "Co1": {"Vzz_1e21_V_per_m2": -4.25, "asymmetry": 0.05, "isotope": "59Co", "quadrupole_coupling_size_MHz": 43.2, "highest_NQR_line_MHz": 9.25}, "Co2": {"Vzz_1e21_V_per_m2": -4.49, "asymmetry": 0.11, "isotope": "59Co", "quadrupole_coupling_size_MHz": 45.6, "highest_NQR_line_MHz": 9.76}, "Co3": {"Vzz_1e21_V_per_m2": -11.5, "asymmetry": 0.57, "isotope": "59Co", "quadrupole_coupling_size_MHz": 116, "highest_NQR_line_MHz": 24.1}, "Cu": {"Vzz_1e21_V_per_m2": -10.6, "asymmetry": 0.31, "Vzz_axis": "along b", "isotope": "63Cu", "quadrupole_coupling_size_MHz": 56.3, "highest_NQR_line_MHz": 28.6}}}, "structure": {"cell": {"a": 4.655, "b": 4.65, "c": 8.479}, "sites": [["La", "1a", 0, 0, 0], ["La", "1b", 0, 0.5, 0.3245], ["La", "1c", 0.5, 0, 0.4751], ["La", "1d", 0.5, 0.5, 0.7994], ["Co", "1a", 0, 0, 0.6674], ["Co", "1b", 0, 0.5, 0.6397], ["Co", "1c", 0.5, 0, 0.1911], ["Cu", "1d", 0.5, 0.5, 0.131]], "relaxed_in": "r²SCAN", "starting_structure": "a calculated one from the Alexandria database"}, "ground_state": {"method": "r²SCAN", "program": "dft", "energy_above_hull_meV_per_atom": 82, "magnetic_order": "antiferromagnetic"}, "notes_on_the_results": {"notes": ["By Löwdin's projections, Cu's d orbitals hold 9.66 electrons, and dxy + dx²−y² − (dxz + dyz)/2 − dz² is +0.01, with z along the axis of Vzz. These counts move charge from anions to cations, so they compare only between sites with like neighbours, and to about 0.03 electron. A positive imbalance makes Vzz more positive, but uneven p orbitals, which aren't counted, often outweigh it.", "At La1, La2, La3, La4, Co1, Co2 and Co3, a coarser mesh of k-points may change the gradient by up to a quarter, or by 0.04 × 10²¹ V/m² where it is small."]}, "run_times": {"this_property": ["r²SCAN single point with electric field gradients, 2 runs (16 atoms, spin-polarised): 82 s (270 k-points) and 2.5 min (500 k-points) on 16 vCPUs (AMD EPYC).", "r²SCAN single point (16 atoms, 270 k-points, spin-polarised): 2.0 min on 16 vCPUs (AMD EPYC).", "Together these used 94 vCPU-minutes."]}}